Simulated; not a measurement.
{"formula": "RbAcVS4", "space_group": "P2_1/m", "property": "altermagnetism and spin splitting", "method": {"name": "r²SCAN+rVV10", "program": "dft", "known_error": "Its classing of a given order agreed with a second analysis for all 137 antiferromagnets in our tests, so it is as sure as the calculated order and structure."}, "notes": ["These values belong to the calculated collinear order, which may well not be the real one, and another order would have others.", "In the calculated order, spins are opposed in half of the V–V pairs at 5.44 Å and in half at 6.11 Å. The real crystal's pattern can be another.", "The values leave out spin–orbit coupling.", "The remaining notes are on the crystal's structure and ground state.", "r²SCAN+rVV10 can choose the wrong magnetic order, or give one to a crystal that really has none."], "caution": "The crystal's structure or ground state is in some doubt; see the notes after the results.", "structure": {"cell": {"a": 6.892, "b": 6.702, "c": 8.973, "beta": 107.87}, "sites": [["Rb", "2e", 0.2278, 0.25, 0.4356], ["Ac", "2e", 0.2668, 0.25, 0.9481], ["V", "2e", 0.7165, 0.25, 0.8146], ["S", "2e", 0.8902, 0.25, 0.0654], ["S", "2e", 0.8995, 0.25, 0.6554], ["S", "4f", 0.5009, 0.0016, 0.2241]], "relaxed_in": "r²SCAN+rVV10", "starting_structure": "a calculated one from the Alexandria database"}, "values": {"is_altermagnet": false, "largest_spin_moment_within_a_sphere_μB": 0.82}, "ground_state": {"method": "r²SCAN+rVV10", "program": "dft", "energy_above_hull_meV_per_atom": 53, "magnetic_order": "antiferromagnetic"}, "notes_on_the_results": {"notes": ["It isn't an altermagnet, since a translation takes one spin's atoms to the other's, which makes the two spins' bands the same at every k-point. None of the orders that were searched is one.", "The remaining notes are on the crystal's structure and ground state.", "The ground state's band edges weren't searched for again with spin–orbit coupling, so its gap with that may be too wide.", "Calculated moments can open a gap as narrow as this crystal's in one that is really a metal, as r²SCAN's do in TaSe₂, though a real gap may also be wider."]}}